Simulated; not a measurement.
{"formula": "Y2Ti2O7", "space_group": "C2/m", "property": "large polarons", "method": {"name": "r²SCAN, by Fröhlich's model and Feynman's solution of it, from the band masses, the Born charges and the vibrations at Γ", "program": "dft", "known_error": "In our tests on six simple semiconductors and halides, the electrons' coupling lay within 20% of the value that follows from measurements in five (listed by Devreese, arXiv:cond-mat/0004497) and was half of it in CuCl (whose measured phonon we took from memory), and holes, edges of d or f bands and compounds of Pb, Bi or Po weren't tested."}, "notes": ["Masses are in electron masses, at the polar phonons' energy from each band edge, and α is the Fröhlich coupling. The model leaves out short-range forces, which can trap a carrier whatever its α.", "Here k is in the reciprocal vectors of the cell that is given.", "The remaining notes are on the crystal's structure and ground state.", "In a wide-gap oxide of Ti, V, Nb, Ta, Mo or W, the gap in r²SCAN is typically 0 to 15% below the measured edge of absorption, by our tests."], "caution": "The crystal's structure or ground state is in some doubt; see the notes after the results.", "values": {"electron_frohlich_coupling": null, "electron_polaron_binding_meV": null, "electron_polaron_mass_m_e": null, "hole_frohlich_coupling": 4.08, "hole_polaron_binding_meV": 314, "hole_polaron_mass_m_e": 7.2, "mean_longitudinal_polar_phonon_meV": 72}, "structure": {"cell": {"a": 6.768, "b": 9.361, "c": 5.218, "beta": 101.17}, "sites": [["Y", "4g", 0, 0.3098, 0], ["Ti", "4i", 0.2449, 0, 0.4027], ["O", "2c", 0, 0, 0.5], ["O", "4i", 0.4219, 0, 0.7226], ["O", "8j", 0.2337, 0.1626, 0.2082]], "relaxed_in": "r²SCAN", "starting_structure": "a calculated one from the Alexandria database"}, "ground_state": {"method": "r²SCAN", "program": "dft", "energy_above_hull_meV_per_atom": 43, "magnetic_order": "none"}, "notes_on_the_results": {"notes": ["ε∞ is 3.87 and ε₀ is 14.5, and 1/ε∞ − 1/ε₀, as a mean over directions, is 0.185. The longitudinal polar modes that screen most lie between 33 and 113 meV. One mean stands for them only roughly.", "Electrons, at a point near k = (0.35, 0, −0.15): the conductivity mass is 8.0, and α uses ⟨√m⟩² = 8.8. Summed over the polar modes, α is 7.87, and with a mean phonon of 72 meV the length √(ħ/2mω) is 2.4 Å. The polaron is bound by 685 meV, and its mass is 250. By direction and band, the masses run from about 3.0 to 13 or more, so one mass stands for them only roughly. The polaron's binding and mass are unsure, since so strongly coupled a carrier may well trap itself and hop, which a large polaron's model doesn't describe. The conductivity mass and the polaron's mass are unsure, since they depend on how the band is interpolated and averaged between the calculated directions. None of these numbers for the electrons counts as a value, since in some directions their band turns back short of the energy at which its mass is fitted, so that the fitted masses jump from one direction to the next, and since in r²SCAN another valley at the zone-boundary point k = (0, 1, 0.5), or a flat stretch of the band, lies within 0.05 eV of their edge, and the model leaves that out.", "Holes, at the zone-boundary point k = (0, 1, 0): the conductivity mass is 2.3, and α uses ⟨√m⟩² = 2.4. Summed over the polar modes, α is 4.08, and with a mean phonon of 72 meV the length √(ħ/2mω) is 4.7 Å. The polaron is bound by 314 meV, and its mass is 7.2. With the band's anisotropy, the coupling adds to the polaron's mass, to first order, as α = 4.85 would in a round band. By direction and band, the masses run from about 0.96 to 4.2 or more, so one mass stands for them only roughly. So heavy a carrier, with so short a length, may really be a small polaron, which this model doesn't describe. The band is no ellipsoid, and by a rough estimate its warping could change the polaron's mass by a tenth to a fifth. Another valley at the zone-boundary point k = (0, 1, 0.5), 0.11 eV further from the gap, is left out.", "Each band within 0.12 eV of an edge is calculated out to 0.4 Å⁻¹ from it, and interpolated smoothly between the calculated directions. The conductivity mass is from the carriers' mean squared speed in those bands, by Boltzmann's weights. Their kT is set to two fifths of the phonons' energy, so that a parabolic band's current would be carried at that energy.", "For the coupling and the range of masses, a band is taken as a parabola in each direction, which understates α and the polaron's mass where it flattens further out. Where it doesn't reach the phonons' energy, the parabola is fitted where it comes nearest to that, and is rough. In the coupling, a split-off band counts by its Boltzmann factor at 300 K, or is left out if it's over 0.04 eV away and flat in some direction. A polaron's mass is the conductivity mass times the factor that Feynman's whole solution gives for the ellipsoid that best fits its band.", "The remaining notes are on the crystal's structure and ground state.", "The crystal lies 43 meV per atom above another structure of this formula, one built by analogy with a form of Nd₂Ti₂O₇, in space group P2_1.", "Another structure of this formula, a measured one (COD 4030878) in space group Fd-3m, lies 34 meV per atom below the crystal."]}, "run_times": {"this_property": ["r²SCAN DFPT Γ-point phonons, permittivity and Born charges with their ground state (11 atoms, 64 k-points, further k-points of its own for the field's response): 15 s on 16 vCPUs (AMD EPYC).", "r²SCAN single point with band energies (11 atoms, 64 k-points, bands at 197 k-points): 9 s on 16 vCPUs (AMD EPYC).", "r²SCAN single point with band energies, 8 runs (11 atoms, 64 k-points): from 7 s (bands at 1 k-point) to 15 s (bands at 105 k-points) on 4 vCPUs (AMD EPYC), summing to 81 s.", "Together these used 12 vCPU-minutes."]}}